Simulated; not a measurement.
{"formula": "Mg2AuZn3", "space_group": "Fmmm", "property": "relaxed structure and formation energy", "method": {"name": "r²SCAN", "program": "dft", "known_error": "On alloys and other crystals with few anions or none in our tests, it missed measured formation enthalpies by 0.05 eV per atom and volumes by 1.5% on average. Its competing phases and elements may have used any of our builds. Put on one zero, their energies agreed within 0.13 meV per atom in nine of ten, but about one magnetic run in fifty ended in another state."}, "notes": ["A learned potential took the relaxation's first steps, and DFT finished it. No distortion of lower symmetry was looked for, except any that an order of spins or orbitals brings, so the crystal may be unstable against one.", "The values with spin–orbit coupling rest on a further run, with no atom moved. All the others leave it out.", "The hull is built from a list of measured and predicted phases of these elements, in the same method. Most of those were relaxed by a learned potential and then loosely by DFT, which in a few left the potential's cell as it was.", "In our tests the cohesive energies of 22 transition metals missed by 0.4 eV per atom on average, and a compound carries its elements' errors in proportion.", "The states at the Fermi level are averaged over about 0.1 eV.", "A label such as Mg1 counts that element's sites, in the structure's order.", "The formation energy is relative to hcp Mg, fcc Au and hcp Zn."], "values": {"formation_energy_eV_per_atom": -0.26, "energy_above_hull_meV_per_atom": 39, "cohesive_energy_eV_per_atom": 2.14, "band_gap_eV": 0.0, "states_at_fermi_level_per_eV_per_atom": 0.24, "unenhanced_sommerfeld_coefficient_mJ_per_K2_per_mol_of_atoms": 0.57, "density_g_per_cm3": 7.3, "volume_Å3_per_atom": 16.74, "magnetic_order": "none", "formation_energy_with_spin_orbit_eV_per_atom": -0.267, "band_gap_with_spin_orbit_eV": 0.0, "states_at_fermi_level_with_spin_orbit_per_eV_per_atom": 0.24, "dimensions_of_bonding": 3, "is_polar": false, "nearest_neighbours_Å": {"Zn–Zn": 2.49, "Au–Zn": 2.58, "Mg–Zn": 2.92, "Mg–Au": 2.94}, "neighbours": {"Mg1": "4 Au at 2.95 Å, 8 Zn (4 at 2.96 and 4 at 2.97 Å) and 2 Mg at 3.00 Å", "Mg2": "10 Zn (6 at 2.92 and 4 at 2.96 Å), 2 Au at 2.94 Å and 2 Mg at 2.97 and 3.02 Å", "Au": "5 Zn (3 at 2.58 and 2 at 3.00 Å) and 6 Mg (2 at 2.94 and 4 at 2.95 Å)", "Zn1": "2 Zn at 2.50 Å, 3 Au (1 at 2.58 and 2 at 3.00 Å) and 6 Mg (2 at 2.92 and 4 at 2.96 Å)", "Zn2": "4 Zn (1 at 2.49, 1 at 2.50 and 2 at 3.00 Å), 1 Au at 2.58 Å and 6 Mg (2 at 2.92, 2 at 2.96 and 2 at 2.97 Å)"}, "shortest_distances_of_other_pairs_Å": {"Au–Au": 3.94}, "lowest_mixture_of_other_formulas": [{"formula": "MgZn2", "space_group": "P6_3/mmc", "share_of_atoms": 0.5, "formation_energy_eV_per_atom": -0.165, "structure_is_from": "the Materials Project"}, {"formula": "MgAuZn", "space_group": "Cmcm", "share_of_atoms": 0.5, "formation_energy_eV_per_atom": -0.421, "structure_is_from": "Alexandria"}], "energy_above_that_mixture_meV_per_atom": 33}, "structure": {"cell": {"a": 5.993, "b": 8.798, "c": 15.241}, "sites": [["Mg", "8f", 0.25, 0.25, 0.25], ["Mg", "8g", 0.2481, 0, 0], ["Au", "8i", 0, 0, 0.1662], ["Zn", "8i", 0, 0, 0.3357], ["Zn", "16m", 0, 0.2461, 0.4182]], "relaxed_in": "r²SCAN", "before_relaxation": {"source": "a calculated one from the Alexandria database", "space_group": "Fmmm", "cell": {"a": 5.984, "b": 9.012, "c": 15.391}, "sites": [["Mg", "8f", 0.25, 0.25, 0.25], ["Mg", "8g", 0.2478, 0, 0], ["Au", "8i", 0, 0, 0.1656], ["Zn", "8i", 0, 0, 0.336], ["Zn", "16m", 0, 0.2455, 0.4179]]}}, "notes_on_the_results": {"notes": ["The crystal lies 39 meV per atom above another structure of this formula, one built by analogy with a form of Mg₂RhZn₃, in space group R-3m. That structure has a formation energy of −0.299 eV per atom and 16.5 Å³ per atom, and is listed with 6 atoms in its primitive cell. On its own mesh of k-points, that structure's gap is zero in r²SCAN.", "The relaxed crystal is itself among the listed phases, one from Alexandria.", "No lower state came from starting with parallel spins."]}, "run_times": {"relaxation_and_ground_state": ["The learned potential PET-MAD, first guess at the structure, which DFT may not use (12 atoms): 14 s on 4 vCPUs (AMD EPYC).", "r²SCAN single point, 4 runs (12 atoms): from 22 s (48 k-points, spin-polarised) to 43 s (189 k-points, spin-polarised, light settings) on 4 vCPUs (Intel Xeon), summing to 1.9 min.", "r²SCAN single point (12 atoms, 504 k-points): 15 s on 16 vCPUs (Intel Xeon).", "r²SCAN relaxation, 2 runs (12 atoms): 15 s (180 k-points, 6 steps) and 37 s (504 k-points, 5 steps) on 16 vCPUs (Intel Xeon).", "r²SCAN single point with band energies (12 atoms, 240 k-points, bands at 206 k-points): 20 s on 16 vCPUs (Intel Xeon).", "r²SCAN single point with density of states (12 atoms, 96 k-points, 768-point k-mesh for the density of states): 7 s on 16 vCPUs (AMD EPYC).", "r²SCAN+SOC single point with density of states (12 atoms, 96 k-points, 768-point k-mesh for the density of states): 38 s on 16 vCPUs (Intel Xeon).", "Together these used 44 vCPU-minutes."]}}